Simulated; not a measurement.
{"formula": "Cu3AuZn2", "space_group": "C2/c", "property": "optical response and colour of a metal", "method": {"name": "r²SCAN", "program": "dft", "known_error": "In our tests on 21 metals, its reflectance near 633 nm missed the measured one by 4 percentage points in the median, but by 19 to 28 in copper, TiN and AuAl₂, and in an earlier test by 38 in VN."}, "notes": ["The spectrum is that of independent particles, without local fields or spin–orbit coupling. The free electrons' damping isn't calculated, but taken as 0.1 eV. The transitions between bands are smeared by 0.1 eV, and their lifetimes, which would smooth peaks and dips, are left out.", "A reflectance is a flat surface's at normal incidence, and the colour is that of its mirror reflection in daylight. They and ε are means over polarisations. The film is free-standing and has that mean ε, and the sunlight is AM1.5G. The sphere is far smaller than the wavelength, and a value for a range is a mean over photon energy. The dip is the lowest clear local minimum from 390 to 750 nm, and its place is only rough.", "r²SCAN puts the filled d bands of Cu too high, so any transitions from them begin too low, in a true metal by some tenths of an eV.", "The lowest plasmon is taken as the first energy at which ε₁ rises through zero with an ε₂ under 2, or under 5 if that zero is sharp. The strongest peak of energy loss can lie far higher. Over 8 eV ε₁ often grazes zero, so the plasmon can be many eV wide, and another zero could have counted. Its energy hasn't been tested against measurement."], "values": {"unscreened_plasma_energy_of_free_electrons_eV": 7.58, "least_unscreened_plasma_energy_over_polarisations_eV": 7.4, "polarisation_of_plasmon_and_onset": "none, as they are those of the mean ε", "lowest_plasmon_eV": 12.72, "interband_onset_eV": null, "reflectance_percent": {"450 nm": 50, "550 nm": 67, "633 nm": 78, "650 nm": 81}, "permittivity_at_633_nm": {"ε1": -13, "ε2": 6.5}, "dip_in_reflectance": {"wavelength_nm": 420, "reflectance_percent": 47}, "interband_ε2": {"0.5 eV": 83, "0.75 eV": 35, "1 eV": 20, "1.25 eV": 12, "1.5 eV": 7.5, "2 eV": 5.9, "3 eV": 9.2, "5 eV": 4.7}, "plasmonic_quality_−ε1/ε2_at_633_nm": 2.0, "colour_CIELAB": {"L*": 86, "a*": 2, "b*": 15, "C*": 15}, "sunlight_absorbed_by_an_opaque_piece_percent": 21, "daylight_through_a_10_nm_film_percent": 42, "width_of_hyperbolic_range_eV": 0.0, "absorption_of_a_small_sphere_in_water_um2_per_um3": {"400 to 700 nm": 25, "700 to 1350 nm": 1.6}, "mean_interband_ε2_from_800_to_2500_nm": 26}, "structure": {"cell": {"a": 6.765, "b": 7.372, "c": 6.571, "beta": 100.66}, "sites": [["Cu", "4e", 0, 0.0795, 0.25], ["Cu", "8f", 0.2288, 0.0884, 0.9992], ["Au", "4e", 0, 0.4227, 0.25], ["Zn", "8f", 0.1255, 0.2409, 0.627]], "relaxed_in": "r²SCAN", "starting_structure": "a calculated one from the Alexandria database"}, "ground_state": {"method": "r²SCAN", "program": "dft", "energy_above_hull_meV_per_atom": 87, "magnetic_order": "none"}, "notes_on_the_results": {"notes": ["The free electrons' plasma energy is 7.58 eV (7.7 at 32° from c, 7.6 along b and 7.4 at 22° from a). With the transitions between bands, the lowest plasmon lies at 12.72 eV, where the mean ε₁ rises through zero and ε₂, with the free electrons' part, is 1.5.", "Up to 8 eV, the mean ε₂ of the transitions between bands has a local peak of 9.8 at 3.2 eV. It is already over 1 at 0.3 eV, the lowest energy that is looked at, so no onset is given. A clear window, in which it stays under 1 just above the plasmon, is looked for only where the plasmon lies under 5 eV.", "At 633 nm, by axis, ε is −16 + 5.5i at 32° from c, −15 + 5.3i along b and −7.5 + 8.6i at 22° from a. Depending on the polarisation, the reflectance runs from 63 to 86%, a contrast of 23 points.", "The absorption of a small sphere of it in water has no strong, clear peak between 0.5 and 5 eV, but rises to 108 μm² per μm³ by 5 eV. The sphere's plasmon needs ε₁ near −3.5 and a small ε₂."]}, "run_times": {"this_property": ["r²SCAN single point with independent-particle optics (12 atoms, 405 k-points, 154 bands, k·p interpolation between the k-points): 55 s on 16 vCPUs (AMD EPYC)."]}}